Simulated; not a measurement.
{"formula": "HgAl2S4", "space_group": "Fd-3m", "property": "large polarons", "method": {"name": "r²SCAN, by Fröhlich's model and Feynman's solution of it, from the band masses, the Born charges and the vibrations at Γ", "program": "dft", "known_error": "In our tests on six simple semiconductors and halides, the electrons' coupling lay within 20% of the value that follows from measurements in five (listed by Devreese, arXiv:cond-mat/0004497) and was half of it in CuCl (whose measured phonon we took from memory), and holes, edges of d or f bands and compounds of Pb, Bi or Po weren't tested."}, "notes": ["Spin–orbit coupling is left out. Where an edge is made of the levels of Hg, other than s levels, it can change that carrier's mass severalfold, and the other values change with the mass.", "Masses are in electron masses, at the polar phonons' energy from each band edge, and α is the Fröhlich coupling. The model leaves out short-range forces, which can trap a carrier whatever its α.", "The remaining notes are on the crystal's structure and ground state.", "A real form can lie above another if it is made at high pressure or temperature. DFT can also misrank two forms, as r²SCAN puts rutile above anatase, and hcp Co above bcc.", "The gap in r²SCAN is typically 20 to 30% too narrow, by our tests."], "caution": "The crystal's structure or ground state is in some doubt; see the notes after the results.", "values": {"electron_frohlich_coupling": 0.573, "electron_polaron_binding_meV": 22, "electron_polaron_mass_m_e": 0.18, "hole_frohlich_coupling": 1.53, "hole_polaron_binding_meV": 61, "hole_polaron_mass_m_e": null, "mean_longitudinal_polar_phonon_meV": 39}, "structure": {"origin_choice": 2, "cell": {"a": 10.318}, "sites": [["Hg", "8a", 0.125, 0.125, 0.125], ["Al", "16d", 0.5, 0.5, 0.5], ["S", "32e", 0.265, 0.265, 0.265]], "relaxed_in": "r²SCAN", "starting_structure": "a calculated one from the Materials Project"}, "ground_state": {"method": "r²SCAN", "program": "dft", "energy_above_hull_meV_per_atom": 19, "magnetic_order": "none"}, "notes_on_the_results": {"notes": ["ε∞ is 6.76 and ε₀ is 13.4, and 1/ε∞ − 1/ε₀, as a mean over directions, is 0.0732. The longitudinal polar modes that screen most lie between 9 and 56 meV. One mean stands for them only roughly.", "Electrons, at Γ: the conductivity mass is 0.16, and α uses ⟨√m⟩² = 0.16. Summed over the polar modes, α is 0.57, and with a mean phonon of 39 meV the length √(ħ/2mω) is 25.0 Å. The polaron is bound by 22.4 meV, and its mass is 0.18.", "Holes, at Γ: the conductivity mass is 0.68, and α uses ⟨√m⟩² = 1.1, over 3 bands. Summed over the polar modes, α is 1.53, and with a mean phonon of 39 meV the length √(ħ/2mω) is 9.4 Å. The polaron is bound by 60.5 meV, and its mass is 0.90. The bands' mixing, which is left out, would make the polaron heavier. By direction and band, the masses run from about 0.12 to 15 or more, so one mass stands for them only roughly. The band is no ellipsoid, and by a rough estimate its warping could change the polaron's mass by over a fifth. So the polaron's mass counts as no value.", "Each band within 0.12 eV of an edge is calculated out to 0.4 Å⁻¹ from it, and interpolated smoothly between the calculated directions. The conductivity mass is from the carriers' mean squared speed in those bands, by Boltzmann's weights. Their kT is set to two fifths of the phonons' energy, so that a parabolic band's current would be carried at that energy.", "For the coupling and the range of masses, a band is taken as a parabola in each direction, which understates α and the polaron's mass where it flattens further out. Where it doesn't reach the phonons' energy, the parabola is fitted where it comes nearest to that, and is rough. In the coupling, a split-off band counts by its Boltzmann factor at 300 K, or is left out if it's over 0.04 eV away and flat in some direction. A polaron's mass is the conductivity mass times the factor that Feynman's whole solution gives for the ellipsoid that best fits its band.", "The remaining notes are on the crystal's structure and ground state.", "The crystal lies 19 meV per atom above another structure of this formula, a measured one (COD 1537365) in space group I-4."]}, "run_times": {"this_property": ["r²SCAN DFPT Γ-point phonons, permittivity and Born charges with their ground state (14 atoms, 4×4×4 k-mesh, further k-points of its own for the field's response): 24 s on 16 vCPUs (Intel Xeon).", "r²SCAN single point with band energies (14 atoms, 4×4×4 k-mesh, bands at 49 k-points): 19 s on 4 vCPUs (Intel Xeon).", "r²SCAN single point with band energies (14 atoms, 4×4×4 k-mesh, bands at 169 k-points): 50 s on 4 vCPUs (Intel Xeon).", "Together these used 11 vCPU-minutes."]}}